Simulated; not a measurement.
{"formula": "Pb4Sn2Ta2O13", "space_group": "Imm2", "property": "Mössbauer parameters", "of": {"nucleus": "119Sn"}, "method": {"name": "r²SCAN", "program": "dft", "known_error": "In our tests its isomer shifts missed 27 measured ones by 0.12 mm/s on average, and its splittings were typically a quarter off, and too large for tin(II)."}, "notes": ["The parameters are for atoms at rest. Velocities are for the γ ray of 23.87 keV. The splitting has the sign of eQVzz, for the excited level's tabulated quadrupole moment Q of −132 mb (Stone, IAEA, INDC(NDS)-0833, 2021).", "The isomer shift is against CaSnO₃ or SnO₂, from the density at the nucleus by a straight line that is fitted to the measured shifts of 27 sites. How well it ranks similar crystals hasn't been tested.", "Spin–orbit coupling is left out, which can move the gradients at and beside Pb, Sn and Ta. In our tests it moved some heavy elements' by next to nothing, and Bi's in Bi₂Se₃ by over half.", "The remaining notes are on the crystal's structure and ground state.", "The gap in r²SCAN is typically 20 to 30% too narrow, by our tests.", "With spin–orbit coupling a gap in r²SCAN is usually too narrow, so it needn't be nearer the real one than the gap without."], "structure": {"cell": {"a": 7.469, "b": 7.531, "c": 10.68}, "sites": [["Pb", "4c", 0.2569, 0, 0], ["Pb", "4d", 0, 0.2522, 0.243], ["Sn", "4c", 0.2507, 0, 0.4904], ["Ta", "4d", 0, 0.2502, 0.7412], ["O", "2a", 0, 0, 0.1169], ["O", "2a", 0, 0, 0.4113], ["O", "2a", 0, 0, 0.7938], ["O", "2b", 0, 0.5, 0.0666], ["O", "2b", 0, 0.5, 0.6716], ["O", "8e", 0.1882, 0.3053, 0.8606], ["O", "8e", 0.1945, 0.2059, 0.6136]], "relaxed_in": "r²SCAN", "starting_structure": "a guess, made by putting other elements into another crystal's structure, and relaxing or resizing it with learned potentials"}, "values": {"sites": {"Sn": {"isomer_shift_mm_per_s": 0.06, "quadrupole_splitting_mm_per_s": 0.5, "Vzz_1e21_V_per_m2": -5.77, "asymmetry": 0.55, "Vzz_axis": "towards a neighbouring O"}}}, "ground_state": {"method": "r²SCAN", "program": "dft", "energy_above_hull_meV_per_atom": 0, "magnetic_order": "none"}, "notes_on_the_results": {"notes": ["By Löwdin's projections, Sn's valence shell holds 0.82 s and 1.47 p electrons, of which the p orbital along the axis of Vzz holds 0.50 electrons, and the two across it 0.49 each on average. These counts move charge from anions to cations, so they compare only between sites with like neighbours, and to about 0.03 electron. In our tests an imbalance of under 0.2 electron followed the gradient poorly. In a few test crystals an s electron was worth about +3.6 mm/s of shift, and a p electron −0.4."]}, "run_times": {"this_property": ["r²SCAN single point with electric field gradients (21 atoms, 5×5×5 k-mesh): 33 s on 4 vCPUs (Intel Xeon).", "r²SCAN single point (21 atoms, 5×5×5 k-mesh): 71 s on 4 vCPUs (Intel Xeon).", "Together these used 6.9 vCPU-minutes."]}}